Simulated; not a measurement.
{"material": "amorphous Zr₃₅Te₆₅ oxide", "nominal_atomic_percent": {"O": 66.67, "Te": 21.67, "Zr": 11.67}, "how_its_cells_were_made": "The learned potential PET-MAD-S 1.6 cooled 6 melts of about 102 atoms (starting temperature 3300 to 4200 K) at 72 to 93 K/ps, with its pressure corrected to DFT's, to 45% of their starting temperature, and then to 300 K in a few ps. VASP, in r²SCAN+rVV10 without spin, then relaxed each glass's atoms and volume at 0 K. Springs kept the hot anions from pairing. So fast a quench leaves more disorder than a real glass has, and the composition may really crystallise or unmix.", "cells": 6, "density": {"method": "The volume that VASP's r²SCAN+rVV10 gave after the learned potential's quench.", "known_error": "It was 4% from the measured density (root mean square) in 45 oxide glasses and dense films.", "g_per_cm3": 5.35}, "thermal_conductivity": {"method": "Calculated by the harmonic theory of Allen and Feldman, in r²SCAN+rVV10 without spin, by our plane-wave PAW DFT code. That relaxed each cell's atoms again at its volume, to 0.003 eV/Å, and found its force constants by perturbation theory, at 500 eV and Γ. They were interpolated to 4×4×4 wavevectors, with the long-ranged forces of the Born charges. A mode's diffusivity sums its couplings to the others by the heat flux, and we gave that sum's delta function a Gaussian's standard deviation of 0.95 to 0.97 meV, which is four spacings of the lower half of the modes. The modes have Bose–Einstein statistics, and the structure is frozen at every temperature. Anharmonicity, the long free paths of sound waves, any electrons' heat and a film's interfaces are left out.", "known_error": "It usually reads low, and it failed its check on films. For about 55 bulk oxide glasses at room temperature, it gave a median 0.8 of the measured value, and 0.65 to 1.1 for eight in ten. About a quarter of those were measured as diffusivities, which we multiplied by our own heat capacities. For 19 oxide and nitride films the median was 0.8 too, but that range was 0.5 to 1.6, and it predicted the changes between one laboratory's films no better than assuming none. In–Zn and In–Ga–Zn oxides read 0.45 to 0.75, and no oxide of Hf or Zr could be checked. Other temperatures are nearly unchecked, and the cold values can be much lower still, as Si₃N₄'s was at 100 K.", "numerical_tests": "In tests on three to fourteen oxide cells each, other k-points, a higher cutoff or HSE06 moved the value at 300 K by under 2%. Twice the atoms moved Al₂O₃'s by 2%, and SiO₂'s by −1 ± 8%. VASP's force constants, with our own sum, agreed within 3% in two cells.", "cautions": ["Some of these results are doubtful; see the notes after them."], "at_300_k_w_per_m_k": 0.58, "its_standard_error_over_the_cells": 0.007, "by_cell_at_300_k_w_per_m_k": {"1": 0.601, "2": 0.577, "3": 0.573, "4": 0.599, "5": 0.565, "6": 0.562}, "thermal_diffusivity_at_300_k_mm2_per_s": 0.275, "by_temperature_w_per_m_k": {"100 K": 0.312, "150 K": 0.415, "200 K": 0.488, "250 K": 0.541, "300 K": 0.58, "400 K": 0.628, "500 K": 0.656, "600 K": 0.673}, "notes_on_the_results": {"cautions": ["In cell 3, some interpolated modes away from Γ are imaginary, and are left out."]}}, "minimum_thermal_conductivity": {"method": "Cahill and Pohl's formula, for comparison, with the speeds of sound from Voigt's averages of VASP's r²SCAN+rVV10 elastic constants. For those a learned potential proposed how the ions follow a strain.", "known_error": "For about 75 oxides and nitrides, the value at 300 K was a median 1.0 times the measured one, and 0.7 to 1.6 for eight in ten. Such cells' Young's moduli average about a fifth under the measured ones, so the speeds are probably a tenth low.", "longitudinal_and_transverse_speeds_km_per_s": [3.72, 2.11], "at_300_k_w_per_m_k": 0.68, "at_high_temperature_w_per_m_k": 0.72}, "thermodynamics": {"method": "Our harmonic sums over the same r²SCAN+rVV10 modes of our DFT code, at constant volume.", "known_error": "They weren't checked against measurements. They leave out anharmonicity, expansion, the glass transition and the configurational entropy.", "heat_capacity_j_per_g_k": {"100 K": 0.184, "150 K": 0.263, "200 K": 0.321, "250 K": 0.364, "300 K": 0.395, "400 K": 0.435, "500 K": 0.458, "600 K": 0.472}, "vibrational_entropy_at_300_k_j_per_k_and_mole_of_atoms": 22.4, "zero_point_energy_mev_per_atom": 63.9}, "vibrations": {"method": "Our sums over the same harmonic r²SCAN+rVV10 modes and Allen–Feldman diffusivities of our DFT code, with the cells pooled. A participation ratio is 1 where all atoms share a mode's energy equally.", "known_error": "They weren't checked against measurements. In four cells of various glasses, VASP's wavenumbers agreed within about 5 cm⁻¹ (root mean square). So small a cell describes the lowest band poorly, and overstates a localised mode's participation ratio.", "columns": ["per cent of the modes", "their mean diffusivity in mm²/s", "per cent of the conductivity at 300 K", "their mean participation ratio at Γ", "per cent of the infrared intensity at Γ, by the Born charges of every cell"], "by_wavenumber_per_cm": {"0 to 50": [3.5, 0.579, 9.4, 0.24, 0.2], "50 to 100": [9.7, 0.36, 16.2, 0.28, 1.1], "100 to 150": [10.1, 0.288, 13.2, 0.35, 2.4], "150 to 200": [9.7, 0.271, 11.6, 0.41, 4.2], "200 to 250": [9.3, 0.251, 10.0, 0.39, 6.9], "250 to 300": [8.6, 0.249, 8.7, 0.39, 9.7], "300 to 350": [7.7, 0.236, 7.0, 0.36, 10.1], "350 to 400": [6.9, 0.217, 5.4, 0.3, 8.0], "400 to 450": [6.1, 0.207, 4.2, 0.24, 8.1], "450 to 500": [4.4, 0.218, 3.0, 0.18, 6.7], "500 to 550": [2.6, 0.199, 1.5, 0.13, 5.6], "550 to 600": [3.2, 0.187, 1.6, 0.15, 7.1], "600 to 650": [4.3, 0.223, 2.2, 0.18, 10.0], "650 to 700": [3.7, 0.263, 2.0, 0.21, 9.1], "700 to 750": [3.6, 0.271, 1.8, 0.21, 4.6], "750 to 800": [3.7, 0.241, 1.5, 0.17, 3.8], "800 to 850": [2.2, 0.153, 0.5, 0.1, 1.7], "850 to 900": [0.7, 0.064, 0.1, 0.05, 0.7]}}, "dielectric_response": {"method": "Perturbation theory in r²SCAN+rVV10 by our DFT code, on a shifted 2×2×2 mesh, with the ions' part from the harmonic modes at Γ. One soft mode can dominate that part in a cell, so these are medians over every cell.", "known_error": "These weren't themselves checked against measurements. In 356 oxide cells both constants were a median 2% above those of a method in VASP, whose static constant erred by about 25% against measured oxides. That one was 1.6 to 1.8 times too high for five of nine films with much La or Zr, and only 0.4 to 0.6 of the four highest measured constants, those of Nb₂O₅, SrTa₂O₆, LaLuO₃ and a bismuth borate.", "electronic_dielectric_constant": 4.38, "static_dielectric_constant": 18.6, "mean_born_charges_e": {"O": -2.27, "Te": 4.14, "Zr": 5.35}}, "run_times": ["r²SCAN+rVV10 relaxation, perturbation theory with a field and Allen–Feldman sums in our DFT code, 6 runs (99 to 102 atoms): 678 to 889 s each on 16 vCPUs (AMD EPYC)."]}